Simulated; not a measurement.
{"material": "amorphous SiO₂/largely crystalline HfO₂ with an oxide layer of 50% Dy and 50% Nd", "family": "dipole layers between amorphous silica and largely crystalline hafnia", "design": {"dopant": "Dy", "codopant": "Nd", "share": 50}, "added_cations_1e14_per_cm2": {"Dy": 3.63, "Nd": 3.63}, "method": "Learned potentials made this structure. NEP89 quenched the two films, and PET-MAD relaxed them, and then, with every mass set to 25 u, melted the middle of the stack at 5000 K, held it at 3200 K for 4.5 ps, cooled it to 1400 K in 9 ps and then to 100 K, and relaxed it. r²SCAN in our DFT code at 500 eV (PAW, Γ point, dipole correction) then relaxed it for up to 12 steps, towards 0.12 eV/Å. Atoms tagged 0 stayed where the potentials put them, and those tagged 2 moved as one body. The undoped stacks' and crystalline oxides' values were calculated beforehand in our DFT code, with the same PAW files. A threshold shift is the vacuum step of a blank, which is the same stack with a layer of HfO₂, less this stack's. The learned potential is poor for open 4f shells, so it melted Y in place of Dy, and only the DFT relaxation tells the two apart. There Dy is trivalent, with its 4f electrons held in the core, so their levels are left out of the gap. The learned potential is poor for open 4f shells, so it melted La in place of Nd, and only the DFT relaxation tells the two apart. There Nd is trivalent, with its 4f electrons held in the core, so their levels are left out of the gap.", "check_against_measurements": "This method missed its check: for six elements, differences between mean shifts were 0.32 V off, where 0.25 was allowed and predicting no change gives 0.44. That supports a large change's direction, and not its size. The other quantities are unchecked. Measured with Dy alone, in other stacks: about −0.25 V from a 1 nm cap, of which an unknown share reached the interface (Van Elshocht et al., Journal of Vacuum Science and Technology B 27, 209, 2009). No measured shift was compared for Nd.", "limits": "There is no silicon channel, gate metal or fixed charge, and the layer was put at the interface by hand. The potentials have no explicit long-range electrostatics. PET-MAD's energies favour large dipoles more than r²SCAN's do, so it probably exaggerates differences between layers. The slab's free faces can set its gap. The melt's height is fixed by an assumed volume for each oxide, which the added thickness mostly repeats.", "note": "This is one small glass. Its step scatters from glass to glass by 0.6 to 1.2 V, depending on the layer, so only the mean of many is a prediction. A state's shares are as our DFT code divides it among the atoms, and another division would give other shares.", "caution": "Some of these results are doubtful; see the notes after them.", "zero_of_the_shifts": "The blank only adds HfO₂ to HfO₂, which should shift nothing, yet its vacuum step lies 0.26 ± 0.05 V from that of the stack with no layer, for an unknown cause. So the zero of these shifts is unsure by about that much, and those from the blank were mostly more negative than the measured ones.", "threshold_shift_of_all_cells_V": {"mean": -0.592, "standard_error": 0.069, "cells": 128, "mean_from_the_stack_with_no_layer": -0.327}, "r2SCAN": {"vacuum_step_hafnia_less_silica_eV": -0.869, "slab_gap_eV": 4.301, "highest_filled_state_shares": {"O": 0.96, "Si": 0.01, "Hf": 0.01, "Nd": 0.01, "Dy": 0.0}, "lowest_empty_state_shares": {"O": 0.43, "Si": 0.02, "Hf": 0.15, "Nd": 0.39, "Dy": 0.02}, "threshold_shift_V": -1.054, "largest_force_left_eV_per_angstrom": 0.117, "dopants": {"Dy": {"effective_coordination_number": 5.96, "oxygen_bond_angstrom": 2.287, "share_of_its_oxygens_on_Si": 0.47, "share_of_its_oxygens_on_Hf": 0.47}, "Nd": {"effective_coordination_number": 4.91, "oxygen_bond_angstrom": 2.363, "share_of_its_oxygens_on_Si": 0.4, "share_of_its_oxygens_on_Hf": 0.6}}, "Si_O_Si_bridges": 43, "oxygens_on_one_Si": 10, "O_O_bonds": 0}, "structure_from_the_learned_potentials": {"cell_angstrom": [10.5, 10.5, 29.0], "elements": "O O O O O Si O Si O O O O Si O Si O Si O Si O O O O Si O Si Si Si O Si O O O Si O Si Si O Si Si O O Si O O Si O Si O O O O O O O Si Si O O O O Si O O O O O O Si O O Si O O O O Hf O Hf Hf Hf Hf O O O O O O O Hf O O O O O O Hf O Hf Hf O O O O O O Hf O O O O Hf O Hf O O O Hf O Hf O O O O Hf O O O O O Hf Hf Hf O O Hf Hf O O Hf O Hf Hf Hf O O Nd O Nd O O O Nd O Nd O Dy Dy O O Dy O Dy O", "tags": "11101000101010011001111111101001000111111101001000110011101000000100001011211122222121222121112122121111212211212121222222112212221211111211211211111111111111111111", "positions_angstrom": [[4.017, 1.877, 10.167], [2.474, 7.541, 9.633], [5.86, 5.818, 11.436], [7.817, 4.798, 7.905], [0.177, 4.318, 12.04], [1.522, 1.25, 6.154], [5.402, 3.393, 7.648], [4.64, 0.647, 6.285], [6.949, 8.15, 11.869], [2.52, 8.545, 5.334], [4.173, 4.697, 9.68], [1.077, 5.396, 6.634], [4.418, 0.431, 9.436], [9.558, 6.74, 7.866], [8.636, 4.002, 6.748], [9.727, 0.899, 9.496], [2.249, 7.246, 11.19], [3.071, 0.876, 6.04], [10.462, 2.067, 8.507], [4.006, 1.252, 12.921], [2.761, 8.427, 12.098], [7.584, 6.714, 9.704], [6.56, 9.836, 13.735], [10.022, 5.658, 11.371], [0.194, 9.803, 11.761], [0.093, 9.147, 13.327], [7.692, 9.358, 12.698], [1.106, 8.886, 6.051], [8.598, 6.089, 12.022], [4.436, 5.568, 5.653], [0.708, 10.421, 5.591], [0.68, 2.993, 9.658], [4.964, 9.688, 5.651], [10.241, 6.297, 6.446], [1.336, 2.779, 5.548], [5.444, 6.198, 14.88], [4.456, 5.063, 11.217], [9.008, 8.771, 13.441], [3.719, 2.265, 11.714], [9.687, 0.434, 11.093], [3.126, 5.907, 11.71], [9.659, 5.159, 9.875], [2.011, 4.146, 6.181], [8.215, 0.006, 11.62], [1.316, 8.785, 7.678], [4.153, 4.334, 8.132], [0.471, 0.504, 18.212], [5.995, 3.208, 6.123], [0.04, 7.7, 5.668], [4.352, 5.691, 7.273], [0.675, 6.793, 11.435], [5.812, 6.951, 16.297], [7.597, 3.036, 6.018], [9.241, 5.176, 5.779], [2.946, 10.208, 9.226], [0.67, 2.983, 11.245], [7.232, 6.67, 11.297], [9.753, 3.099, 7.489], [6.785, 5.498, 14.336], [5.626, 4.54, 5.258], [3.855, 8.33, 7.573], [4.02, 8.399, 5.943], [4.667, 7.1, 5.207], [5.421, 1.825, 5.519], [1.115, 1.322, 7.699], [5.165, 10.1, 10.575], [2.792, 3.655, 7.534], [5.012, 0.698, 7.869], [2.661, 8.774, 8.595], [3.067, 4.83, 5.139], [4.461, 3.687, 12.072], [8.626, 5.834, 8.834], [3.752, 9.761, 15.051], [5.766, 0.405, 20.129], [2.271, 2.083, 23.86], [4.002, 2.93, 17.952], [4.047, 9.532, 19.724], [5.789, 5.639, 20.192], [7.52, 8.481, 23.433], [2.269, 5.895, 22.338], [0.52, 8.482, 23.436], [0.521, 3.231, 23.435], [7.521, 7.008, 22.045], [7.359, 8.235, 18.029], [0.52, 9.733, 21.851], [4.036, 0.392, 18.167], [0.521, 1.76, 22.045], [5.771, 7.336, 23.859], [0.521, 4.482, 21.853], [5.756, 6.913, 18.461], [9.268, 9.775, 23.806], [2.31, 8.367, 19.897], [0.773, 5.617, 18.188], [7.616, 2.924, 18.107], [9.269, 2.083, 23.859], [9.313, 8.466, 19.823], [4.021, 8.481, 23.436], [7.519, 1.758, 22.045], [5.79, 1.687, 18.405], [5.77, 5.894, 22.337], [4.032, 5.682, 18.267], [2.114, 1.589, 16.212], [5.754, 3.138, 19.852], [9.652, 3.096, 15.632], [2.27, 7.334, 23.861], [9.425, 5.724, 16.289], [5.769, 0.645, 22.335], [9.27, 7.334, 23.861], [5.76, 8.352, 19.978], [0.729, 8.355, 17.901], [4.018, 4.481, 21.854], [0.562, 9.518, 19.664], [7.52, 9.732, 21.849], [2.398, 6.986, 18.361], [4.018, 9.731, 21.852], [2.253, 3.105, 19.818], [2.268, 9.776, 23.809], [2.269, 0.646, 22.336], [0.52, 7.009, 22.046], [9.27, 0.646, 22.334], [5.77, 2.085, 23.86], [5.769, 4.526, 23.811], [4.353, 4.969, 15.105], [9.286, 5.619, 20.104], [7.52, 3.23, 23.436], [4.02, 1.759, 22.046], [5.811, 1.588, 16.312], [4.02, 7.007, 22.049], [7.518, 4.482, 21.852], [2.267, 4.526, 23.812], [7.522, 4.285, 19.747], [9.27, 5.895, 22.336], [7.517, 9.482, 19.701], [2.277, 5.637, 20.198], [9.298, 3.102, 20.03], [2.299, 1.655, 18.35], [4.001, 4.27, 19.692], [9.27, 4.524, 23.809], [2.285, 0.408, 20.106], [9.257, 1.673, 18.627], [5.77, 9.776, 23.808], [0.546, 4.319, 19.788], [0.415, 4.493, 16.48], [4.02, 3.23, 23.437], [0.414, 10.352, 14.395], [9.269, 0.432, 20.208], [5.679, 9.47, 16.062], [7.364, 5.542, 18.154], [4.062, 2.586, 15.369], [0.402, 3.078, 18.026], [4.113, 8.27, 18.034], [7.566, 0.417, 18.225], [7.616, 4.311, 16.025], [2.306, 7.058, 16.258], [0.669, 2.097, 14.324], [1.005, 7.994, 14.011], [9.251, 6.964, 18.217], [1.791, 9.215, 15.878], [1.645, 4.289, 14.931], [4.648, 7.286, 13.959], [2.612, 6.289, 14.299], [2.096, 2.626, 11.904], [4.522, 9.515, 12.688], [10.149, 1.842, 11.853]]}, "structure_after_r2SCAN": {"cell_angstrom": [10.5, 10.5, 29.0], "elements": "O O O O O Si O Si O O O O Si O Si O Si O Si O O O O Si O Si Si Si O Si O O O Si O Si Si O Si Si O O Si O O Si O Si O O O O O O O Si Si O O O O Si O O O O O O Si O O Si O O O O Hf O Hf Hf Hf Hf O O O O O O O Hf O O O O O O Hf O Hf Hf O O O O O O Hf O O O O Hf O Hf O O O Hf O Hf O O O O Hf O O O O O Hf Hf Hf O O Hf Hf O O Hf O Hf Hf Hf O O Nd O Nd O O O Nd O Nd O Dy Dy O O Dy O Dy O", "tags": "11101000101010011001111111101001000111111101001000110011101000000100001011211122222121222121112122121111212211212121222222112212221211111211211211111111111111111111", "positions_angstrom": [[4.006, 1.931, 10.113], [2.494, 7.527, 9.593], [5.896, 5.904, 11.383], [7.817, 4.798, 7.905], [0.199, 4.364, 12.014], [1.522, 1.25, 6.154], [5.402, 3.393, 7.648], [4.64, 0.647, 6.285], [7.061, 8.257, 11.808], [2.52, 8.545, 5.334], [4.2, 4.706, 9.67], [1.077, 5.396, 6.634], [4.412, 0.465, 9.415], [9.558, 6.74, 7.866], [8.636, 4.002, 6.748], [9.687, 0.954, 9.454], [2.254, 7.26, 11.14], [3.071, 0.876, 6.04], [10.462, 2.067, 8.507], [4.033, 1.407, 12.882], [2.761, 8.403, 12.094], [7.618, 6.748, 9.696], [6.55, 10.05, 13.608], [10.043, 5.696, 11.34], [0.18, 9.906, 11.676], [0.079, 9.434, 13.293], [7.697, 9.516, 12.632], [1.106, 8.886, 6.051], [8.646, 6.154, 11.997], [4.436, 5.568, 5.653], [0.708, 10.421, 5.591], [0.718, 3.024, 9.602], [4.964, 9.688, 5.651], [10.241, 6.297, 6.446], [1.336, 2.779, 5.548], [5.654, 6.64, 14.621], [4.504, 5.142, 11.183], [9.006, 9.042, 13.458], [3.742, 2.364, 11.651], [9.671, 0.539, 11.05], [3.156, 5.945, 11.644], [9.662, 5.148, 9.864], [2.011, 4.146, 6.181], [8.19, 0.15, 11.541], [1.316, 8.785, 7.678], [4.153, 4.334, 8.132], [0.82, 0.988, 17.749], [5.995, 3.208, 6.123], [0.04, 7.7, 5.668], [4.352, 5.691, 7.273], [0.691, 6.827, 11.383], [6.05, 7.538, 15.93], [7.597, 3.036, 6.018], [9.241, 5.176, 5.779], [2.949, 10.208, 9.231], [0.684, 3.054, 11.181], [7.279, 6.752, 11.298], [9.753, 3.099, 7.489], [6.942, 5.868, 14.057], [5.626, 4.54, 5.258], [3.855, 8.33, 7.573], [4.02, 8.399, 5.943], [4.667, 7.1, 5.207], [5.421, 1.825, 5.519], [1.115, 1.322, 7.699], [5.195, 10.163, 10.53], [2.792, 3.655, 7.534], [5.012, 0.698, 7.869], [2.661, 8.774, 8.595], [3.067, 4.83, 5.139], [4.522, 3.764, 12.05], [8.626, 5.834, 8.834], [3.826, 9.927, 14.8], [6.115, 0.994, 19.717], [2.634, 2.686, 23.449], [4.328, 3.461, 17.555], [4.384, 10.094, 19.338], [6.175, 6.216, 19.794], [7.883, 9.084, 23.022], [2.632, 6.498, 21.927], [0.883, 9.085, 23.024], [0.884, 3.834, 23.024], [7.884, 7.611, 21.634], [7.68, 8.792, 17.647], [0.882, 10.336, 21.44], [4.428, 0.898, 17.729], [0.884, 2.362, 21.634], [6.134, 7.939, 23.448], [0.884, 5.086, 21.441], [6.097, 7.467, 18.088], [9.631, 10.378, 23.395], [2.643, 8.95, 19.542], [1.08, 6.122, 17.842], [7.95, 3.481, 17.694], [9.632, 2.686, 23.448], [9.625, 9.039, 19.451], [4.384, 9.084, 23.025], [7.882, 2.361, 21.634], [6.15, 2.253, 17.986], [6.132, 6.498, 21.926], [4.385, 6.221, 17.912], [2.477, 2.078, 15.822], [6.108, 3.711, 19.431], [9.962, 3.55, 15.43], [2.633, 7.937, 23.45], [9.771, 6.239, 15.904], [6.132, 1.248, 21.924], [9.633, 7.937, 23.449], [6.098, 8.931, 19.594], [1.01, 8.824, 17.616], [4.381, 5.084, 21.443], [0.878, 10.08, 19.289], [7.882, 10.335, 21.438], [2.725, 7.49, 18.066], [4.381, 10.334, 21.441], [2.626, 3.662, 19.454], [2.63, 10.379, 23.398], [2.632, 1.249, 21.925], [0.883, 7.612, 21.635], [9.633, 1.249, 21.923], [6.133, 2.688, 23.449], [6.132, 5.13, 23.4], [4.54, 5.468, 14.935], [9.616, 6.188, 19.704], [7.883, 3.833, 23.024], [4.383, 2.362, 21.635], [6.108, 2.118, 15.902], [4.383, 7.61, 21.638], [7.881, 5.085, 21.441], [2.63, 5.128, 23.401], [7.876, 4.855, 19.344], [9.633, 6.498, 21.925], [7.851, 10.058, 19.296], [2.626, 6.201, 19.808], [9.648, 3.663, 19.571], [2.646, 2.21, 17.96], [4.358, 4.808, 19.309], [9.632, 5.127, 23.398], [2.64, 0.992, 19.682], [9.616, 2.222, 18.163], [6.133, 10.379, 23.397], [0.898, 4.837, 19.408], [0.758, 5.016, 16.127], [4.383, 3.833, 23.025], [0.445, 10.728, 14.233], [9.65, 1.025, 19.776], [5.739, 10.017, 15.882], [7.692, 6.088, 17.724], [4.354, 3.185, 15.024], [0.847, 3.566, 17.66], [4.423, 8.795, 17.684], [7.917, 0.979, 17.811], [8.014, 4.837, 15.71], [2.52, 7.466, 16.014], [0.94, 2.45, 14.172], [1.006, 8.324, 13.984], [9.578, 7.511, 17.845], [1.886, 9.628, 15.668], [1.928, 4.714, 14.572], [4.842, 7.593, 13.59], [2.805, 6.779, 14.041], [2.127, 2.741, 11.834], [4.524, 9.655, 12.626], [10.171, 1.93, 11.799]]}, "notes_on_the_results": {"known_limit": "Where our DFT code holds a lanthanide's 4f shell in the core, it uses pslibrary's PAW files with an added f projector. That projector was set by agreement with VASP, so a repeat in VASP isn't wholly independent. "}, "run_times": ["melt and quench of 2 cells with the learned potential PET-MAD, 64 runs (164 atoms): 3,372 to 6,911 s each on 4 vCPUs (AMD EPYC).", "r²SCAN relaxation in our DFT code, 128 runs (164 atoms): 130 to 1,704 s each on 16 vCPUs (AMD EPYC, Intel Xeon).", "HSE06 single point in our DFT code, 4 runs (164 atoms): 450 to 790 s each on 16 vCPUs (AMD EPYC)."]}